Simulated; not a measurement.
{"formula": "RbLaW2O8", "space_group": "C2/m", "property": "point defect", "of": {"defect": "O vacancy", "site": ["O", "4i", 0.4859, 0, 0.6547]}, "method": {"name": "r²SCAN supercell at one k-point, searched from several starting structures in PBEsol, corrected for its size, and set against HSE06's band edges", "program": "VASP 6.6.1, with our DFT code for the band edges and the permittivity, and pydefect 0.10.1 for the correction", "known_error": "Seven anion vacancies' levels were 0.6 eV from measured ones on average; formation energies were 0.5 eV off for Schottky and Frenkel pairs, nearly all in halides, and a like calculation of neutral oxygen vacancies was 0.8 eV off."}, "notes": ["The remaining notes are on the crystal's structure and ground state.", "In a wide-gap oxide of Ti, V, Nb, Ta, Mo or W, the gap in r²SCAN is typically 0 to 15% below the measured edge of absorption, by our tests."], "caution": "Some of these results are doubtful; see the notes after them.", "structure": {"cell": {"a": 10.39, "b": 10.941, "c": 7.682, "beta": 126.03}, "sites": [["Rb", "4i", 0.1853, 0, 0.5322], ["La", "4g", 0, 0.1973, 0], ["W", "4h", 0, 0.3369, 0.5], ["W", "4i", 0.3024, 0, 0.0672], ["O", "4i", 0.0836, 0, 0.9084], ["O", "4i", 0.4859, 0, 0.6547], ["O", "8j", 0.0438, 0.2389, 0.3571], ["O", "8j", 0.1667, 0.3745, 0.0519], ["O", "8j", 0.2154, 0.3743, 0.7307]], "relaxed_in": "r²SCAN", "starting_structure": "a measured one from the Crystallography Open Database"}, "values": {"host_band_gap_eV": 5.2, "stable_charges": [2, 1, 0, -1, -2], "transition_levels": [{"charges": "+2/+1", "above_valence_band_eV": 3.03, "below_conduction_band_eV": 2.17}, {"charges": "+1/0", "above_valence_band_eV": 3.33, "below_conduction_band_eV": 1.86}, {"charges": "0/-1", "above_valence_band_eV": 4.54, "below_conduction_band_eV": 0.66}, {"charges": "-1/-2", "above_valence_band_eV": 4.66, "below_conduction_band_eV": 0.53}], "formation_energy_with_fermi_level_at_valence_band_top_eV": {"+2": -4.64, "+1": -1.61, "0": 1.72, "-1": 6.26, "-2": 10.93}, "formation_energy_with_fermi_level_in_mid_gap_eV": 0.56, "growth_for_these_energies": {"favours_the_defect": "most", "chemical_potentials_from_elements_at_0_K_eV": {"O": -3.39}, "in_equilibrium_with": ["elemental W", "solid La₂WO₆ from the Materials Project", "solid Rb₂WO₄ from the Materials Project"]}, "opposite_growth": {"chemical_potentials_from_elements_at_0_K_eV": {"O": -1.1}, "in_equilibrium_with": ["O₂ gas at 1000 K and 1 bar"], "adds_to_formation_energy_eV": 2.29}, "unpaired_electrons": {"+2": 0, "+1": 1, "0": 0, "-1": 1, "-2": 0}, "capture_of_a_carrier": {"charge_before": 1, "captures": "hole", "zero_phonon_line_eV": 3.03, "relaxation_energy_eV": 1.21, "mean_phonon_energy_meV": 52, "huang_rhys_factor": 23.3, "classical_barrier_to_nonradiative_capture_eV": 0.68, "emission_peak_if_radiative_eV": 1.81, "emission_width_at_300_K_eV": 0.68}}, "ground_state": {"method": "r²SCAN", "program": "our DFT code", "energy_above_hull_meV_per_atom": 0, "magnetic_order": "none"}, "notes_on_the_results": {"notes": ["Charges from +2 to −2 were calculated, in a supercell of 96 atoms whose images lie 10.9 Å apart. There, at one mean-value k-point, away from Γ, VASP relaxed 13 defect structures with PBEsol, and then, with r²SCAN, the best at each charge that the defect held. A relaxation stops, often at its first step in the second functional, once it is predicted to gain under 4 meV more in the first or 8 meV in the second, and that gain is counted. One that runs out of steps may have up to 50 meV left. The size correction (after Kumagai and Oba) uses a static permittivity of 12.3 to 14.2 by axis. Of three sites it is on the one that is lowest at a charge of +2, by 0.12 and 0.38 eV in PBEsol. Its other charges were started only there, and on another site its levels may differ. Of the five sites that O has, only three were calculated.", "Aligned by the mean electrostatic potential, HSE06's valence-band top lies 0.72 eV below r²SCAN's, and its conduction-band bottom 0.46 eV above r²SCAN's, whose gap is 4.01 eV with the supercell's settings. These values leave out spin–orbit coupling, which narrows the ground state's gap by 0.08 eV. Unless it is said below, a deep level stays put while those edges move, so its depth changes by that edge's shift.", "At a charge of +2, its 3 nearest W (at first 1.97 to 2.20 Å away) move about 0.15 Å outwards. At a charge of +1, with one unpaired electron and 48% of the atoms' spin on one W, its 3 nearest W (at first 1.97 to 2.20 Å away) move about 0.1 Å outwards. At a charge of 0, its 3 nearest W (at first 1.97 to 2.20 Å away) move by under 0.05 Å on average. At a charge of −1, with one unpaired electron and 63% of the atoms' spin on two W, its 3 nearest W (at first 1.97 to 2.20 Å away) move by up to 0.1 Å outwards and 0.2 Å inwards. At a charge of −2, its 3 nearest W (at first 1.97 to 2.20 Å away) move by up to 0.3 Å inwards.", "At a charge of +1 the defect can capture a hole from the valence-band top, which frees 3.03 eV. The atoms then move, by 4.1 amu^½ Å in mass-weighted distance, and give 1.21 eV to phonons, so the emission peaks at 1.81 eV. Of that relaxation, 0.31 eV is the correction for the cell's size, mostly for the ions' polarisation beyond it. The motion and its forces are only those within the cell. By the forces that set off that motion, the phonons' mean energy is 52 meV, and so the Huang–Rhys factor is 23. That makes the band 0.59 eV wide at half its height in the cold, and 0.68 eV at 300 K. The two states' parabolas cross 0.68 eV up, which is the classical barrier to capture without light. Any error in HSE06's gap passes into these energies. Stiff modes rule the phonons' mean energy, so the Huang–Rhys factor is a lower bound. The hole is taken from its band's edge, though by this method it first traps itself in this crystal, by 0.74 eV, which would lower the zero-phonon line by as much. In our tests in GaN, this method's emission peaks were 0.15 to 0.9 eV too low.", "O₂ is taken as no richer than at 1000 K and 1 bar, and all else is at 0 K. With the Fermi level less than 2.32 eV above the valence-band top its energy is below zero, so it would form until it had pushed the Fermi level back.", "By this method, the last electron at a charge of −1 and −2 is bound hardly more deeply, if at all, than one that traps itself in the perfect crystal, which gains 0.73 eV with its self-interaction avoided. So it may belong or pass to the host, and those charges may not be stable. The charge −1 is stable by only 0.06 eV, which is within this method's error, so it may not be stable at all. In such a compound of W, HSE06's gap may be too wide as well as too narrow, and the levels' depths err with it. The edges' error also passes into the formation energies of charged states, and of those with a shallow or localised carrier.", "Another form of this crystal is 2 meV per atom lower, so this one may be unstable to a distortion that this supercell can't hold."]}, "run_times": {"this_property": ["Our DFT code, r²SCAN single point (24 atoms, 3×3×3 k-mesh): 12 s on 4 vCPUs (Intel Xeon 6975P-C).", "Our DFT code, HSE06 single point with band energies (24 atoms, 16 k-points, bands at 4 k-points): 57 s on 16 vCPUs (AMD EPYC).", "Our DFT code, r²SCAN single point with band energies (24 atoms, 60 k-points, bands at 4 k-points): 9 s on 16 vCPUs (Intel Xeon).", "Our DFT code, r²SCAN DFPT Γ-point phonons, permittivity and Born charges with their ground state (24 atoms, 3×3×3 k-mesh, further k-points of its own for the field's response): 6 s on one H100 GPU.", "pydefect, finite-size charge corrections, 17 runs: 1 to 3 s each on 4 vCPUs, summing to 39 s.", "Its runs, timed or not, include those on the perfect crystal, and any on an element, but not those behind its hull of competing phases."]}}